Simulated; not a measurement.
{"formula": "C30H30N2O16Y2", "space_group": "P-1", "property": "band gap", "method": {"name": "HSE06, without phonons or spin–orbit coupling, but for the values that name the coupling", "program": "dft", "known_error": "In our tests on crystals other than halides to which it gave 4 to 6 eV, HSE06 missed 14 measured band gaps by 0.4 eV on average, nearly always too narrow, and 28 edges of absorption by as much, either way."}, "notes": ["Coordinates of k are in the reciprocal axes of the conventional cell."], "caution": "The crystal's structure or ground state is in some doubt; see the notes after the results.", "structure": {"cell": {"a": 8.499, "b": 10.203, "c": 10.746, "alpha": 61.94, "beta": 71.1, "gamma": 83.46}, "sites": [["N", "2i", 0.1219, 0.2252, 0.2925], ["H", "2i", 0.0883, 0.91, 0.5524], ["H", "2i", 0.0337, 0.7728, 0.5118], ["H", "2i", 0.0346, 0.3321, 0.8877], ["H", "2i", 0.0565, 0.1516, 0.1632], ["H", "2i", 0.0747, 0.4141, 0.6118], ["H", "2i", 0.1279, 0.7202, 0.6521], ["H", "2i", 0.1396, 0.1626, 0.7333], ["H", "2i", 0.1657, 0.0224, 0.2833], ["H", "2i", 0.2502, 0.6211, 0.9815], ["H", "2i", 0.2301, 0.4197, 0.6612], ["H", "2i", 0.2972, 0.9706, 0.8894], ["H", "2i", 0.2733, 0.1806, 0.1208], ["H", "2i", 0.3475, 0.3397, 0.175], ["H", "2i", 0.4688, 0.739, 0.6964], ["H", "2i", 0.5188, 0.9446, 0.7448], ["Y", "2i", 0.3688, 0.5653, 0.3411], ["C", "2i", 0.0415, 0.7962, 0.5986], ["C", "2i", 0.0173, 0.4063, 0.9364], ["C", "2i", 0.0791, 0.0911, 0.85], ["C", "2i", 0.0886, 0.892, 0.0862], ["C", "2i", 0.1405, 0.5691, 0.9894], ["C", "2i", 0.1576, 0.4744, 0.9258], ["C", "2i", 0.167, 0.9841, 0.9362], ["C", "2i", 0.1826, 0.7714, 0.1749], ["C", "2i", 0.1562, 0.14, 0.2105], ["C", "2i", 0.2323, 0.3249, 0.2652], ["C", "2i", 0.3258, 0.4449, 0.8473], ["C", "2i", 0.4478, 0.7637, 0.4409], ["C", "2i", 0.4844, 0.8533, 0.6107], ["C", "2i", 0.4757, 0.8852, 0.472], ["C", "2i", 0.5099, 0.9676, 0.6382], ["O", "2i", 0.1115, 0.6887, 0.3124], ["O", "2i", 0.1821, 0.4664, 0.5789], ["O", "2i", 0.2092, 0.398, 0.3348], ["O", "2i", 0.33, 0.7507, 0.1131], ["O", "2i", 0.3398, 0.3639, 0.7833], ["O", "2i", 0.3859, 0.7954, 0.3392], ["O", "2i", 0.4529, 0.502, 0.8423], ["O", "2i", 0.4845, 0.6313, 0.517]], "relaxed_in": "r²SCAN+rVV10", "starting_structure": "a measured one from the Crystallography Open Database"}, "values": {"band_gap_eV": 4.39, "gap_type": "direct", "valence_top_at": "zone-boundary point k = (0.5, 0, 0.5)", "conduction_bottom_at": "zone-boundary point k = (0.5, 0, 0.5)", "least_direct_gap_eV": 4.39, "band_gap_with_spin_orbit_eV": 4.39}, "ground_state": {"method": "r²SCAN+rVV10", "program": "dft", "energy_above_hull_meV_per_atom": 147, "band_gap_eV": 3.49, "magnetic_order": "none"}, "notes_on_the_results": {"notes": ["Spin–orbit coupling doesn't change the gap in r²SCAN on this structure, and so is taken not to change HSE06's.", "The remaining notes are on the crystal's structure and ground state.", "Its volume ends 6% smaller than in the measured structure from which it began."]}, "run_times": {"this_property": ["HSE06 single point with band energies (80 atoms, 8 k-points, bands at 4 k-points): 38 s on 32 vCPUs (AMD EPYC).", "r²SCAN single point, 2 runs (80 atoms): 10 s (18 k-points) and 24 s (60 k-points) on 16 vCPUs (AMD EPYC).", "r²SCAN single point with band energies, 2 runs (80 atoms, 18 k-points): 25 s (bands at 45 k-points) and 38 s (bands at 70 k-points) on 16 vCPUs (AMD EPYC).", "r²SCAN+SOC single point with band energies (80 atoms, 18 k-points, with a search for the band edges over many further k-points): 42 s on 16 vCPUs (AMD EPYC).", "Together these used 57 vCPU-minutes.", "Of these, the runs added for a study of the band edges with spin–orbit coupling (methods run: r²SCAN, r²SCAN+SOC) used 37 vCPU-minutes.", "A calculation may also rest on runs that weren't added for it."]}}